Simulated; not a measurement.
{"formula": "Cd3ZnTe4", "space_group": "I-42m", "property": "lattice thermal conductivity", "of": {"temperature_K": 300}, "method": {"name": "the phonons' Boltzmann equation with three-phonon, four-phonon and isotope scattering, and wave-like tunnelling between branches, on forces from r²SCAN+rVV10", "program": "The DFT code, phono3py 4.13 and FourPhonon 1.3, with our own scripts for the force constants", "known_error": "In our test of r²SCAN near 300 K on 44 crystals that are bonded in three dimensions, it lay typically 13% above single crystals' measured values and 50% above polycrystals', and one in ten was off by a factor of 2."}, "notes": ["Cd and Zn are ordered here on sites with like surroundings, over which a real sample may mix them at random. The conductivity is the ordered model's. Scattering by disorder is left out, so the disordered alloy's may be several times lower, above all where it mixes unlike masses.", "The conductivity is a mean over directions, for the perfect lattice as it is at 0 K, whether or not that survives to this temperature.", "The force constants were fitted to the forces in 140 randomly displaced supercells, with Born charges found by perturbation theory with r²SCAN.", "The strongest bonds set the cubic forces' share, which says little of a loosely held atom.", "The carriers' medians are weighted by the heat that each mode carries, and that of the free path needn't be the product of the other two. These medians follow whichever modes still carry the heat, so more scattering can raise them.", "Branches are counted from the lowest at each wavevector.", "The phonons' mesh has 1,210 wavevectors, and a listed mode's share of the heat is that of all its equivalent wavevectors together. The modes nearest Γ also stand for the longer waves that the mesh misses, so their shares, and those of the lowest frequencies, depend on the mesh. The four-phonon rates are sampled at random, so the lifetime and share of a mode that is scattered mostly that way can be far off.", "Tunnelling between branches is in the conductivity, and is left out of the shares of the heat and of the medians. Tunnelling isn't calculated again for any figure in grains, with one isotope or without four-phonon scattering.", "The grains' walls are taken to scatter every phonon.", "Wavevectors q are in the reciprocal axes of the conventional cell.", "The values leave out spin–orbit coupling.", "The remaining notes are on the crystal's structure and ground state.", "The gap in r²SCAN+rVV10 is typically 20 to 30% too narrow, by our tests.", "With spin–orbit coupling a gap in r²SCAN+rVV10 is usually too narrow, so it needn't be nearer the real one than the gap without."], "structure": {"cell": {"a": 6.409, "c": 12.79}, "sites": [["Cd", "2a", 0, 0, 0], ["Cd", "4d", 0, 0.5, 0.25], ["Zn", "2b", 0, 0, 0.5], ["Te", "8i", 0.2377, 0.2377, 0.3803]], "relaxed_in": "r²SCAN+rVV10", "starting_structure": "a calculated one from the Alexandria database"}, "values": {"conductivity_W_per_m_K": 4.2, "conductivity_by_axis_W_per_m_K": {"a": 4.4, "b": 4.4, "c": 3.9}, "isotopically_pure_conductivity_W_per_m_K": 4.3, "conductivity_in_100_nm_grains_W_per_m_K": 2.0, "lattice_thermal_diffusivity_mm2_per_s": 3.4, "isochoric_heat_capacity_MJ_per_m3_K": 1.23, "heat_carriers": {"median_free_path_nm": 120, "median_speed_km_per_s": 1.7, "median_lifetime_ps": 86, "percent_of_heat_capacity_that_carries_half_the_heat": 0.77}, "frequency_below_which_heat_is_carried_cm-1": {"50%": 24, "90%": 62}, "percent_of_heat_by_frequency_cm-1": {"0 to 10": 12, "10 to 20": 26, "20 to 30": 30, "30 to 40": 11, "40 to 50": 6, "50 to 60": 3, "60 to 70": 3, "70 to 80": 2, "80 to 90": 2, "over 90": 5}, "percent_of_heat_by_branch": {"1": 29, "2": 27, "3": 22, "4": 2, "5": 2, "6": 3, "7 to 24": 16}, "modes_that_carry_the_most_heat": [{"branch": 3, "at": "q = (1/11, 0, 0)", "equivalent_wavevectors": 4, "frequency_cm-1": 15, "speed_km_per_s": 3.1, "lifetime_ps": 250, "percent_of_heat": 5.4}, {"branch": 3, "at": "q = (1/11, 0, 1/5)", "equivalent_wavevectors": 8, "frequency_cm-1": 24, "speed_km_per_s": 3.3, "lifetime_ps": 89, "percent_of_heat": 3.9}, {"branch": 3, "at": "q = (1/11, 1/11, 0)", "equivalent_wavevectors": 4, "frequency_cm-1": 23, "speed_km_per_s": 3.3, "lifetime_ps": 160, "percent_of_heat": 3.5}, {"branch": 2, "at": "q = (1/11, 0, 0)", "equivalent_wavevectors": 4, "frequency_cm-1": 9, "speed_km_per_s": 1.8, "lifetime_ps": 470, "percent_of_heat": 3.4}, {"branch": 1, "at": "q = (1/11, 0, 0)", "equivalent_wavevectors": 4, "frequency_cm-1": 9, "speed_km_per_s": 1.8, "lifetime_ps": 460, "percent_of_heat": 3.4}, {"branch": 3, "at": "q = (0, 0, 1/5)", "equivalent_wavevectors": 2, "frequency_cm-1": 16, "speed_km_per_s": 3.1, "lifetime_ps": 260, "percent_of_heat": 3.3}, {"branch": 2, "at": "q = (1/11, 0, 1/5)", "equivalent_wavevectors": 8, "frequency_cm-1": 15, "speed_km_per_s": 1.9, "lifetime_ps": 150, "percent_of_heat": 2.4}, {"branch": 1, "at": "q = (2/11, 1/11, 1/5)", "equivalent_wavevectors": 16, "frequency_cm-1": 17, "speed_km_per_s": 1.5, "lifetime_ps": 110, "percent_of_heat": 1.6}], "heat_capacity_weighted_anharmonic_linewidth_percent_of_frequency": 2.0, "cubic_forces_at_classical_thermal_displacements_percent_of_harmonic": 23, "four_phonon_percent_of_heat_carrying_phonons_scattering": 27, "tunnelling_percent_of_conductivity": 3}, "ground_state": {"method": "r²SCAN+rVV10", "program": "dft", "energy_above_hull_meV_per_atom": 4, "magnetic_order": "none"}, "notes_on_the_results": {"notes": ["The conductivity would be 43% higher without four-phonon scattering, and 1% lower in the relaxation-time approximation.", "Our own correction for the longest sound waves, which phono3py's mesh samples poorly, gives 14% of the conductivity.", "A separate calculation of its harmonic spectrum, by frozen waves, found no imaginary mode at its own wavevectors."]}, "run_times": {"this_property": ["Drawing of randomly displaced supercells: 1 s on 4 vCPUs (AMD EPYC).", "r²SCAN+rVV10 single point, 128 runs: from 8 s (24 atoms, 12 k-points) to 32 s (40 atoms, 16 k-points) on 16 vCPUs (AMD EPYC), summing to 32 min.", "r²SCAN+rVV10 single point, 16 runs (24 atoms, 9 k-points): 14 to 31 s each on 4 vCPUs (AMD EPYC), summing to 5.4 min.", "r²SCAN DFPT permittivity and Born charges with their ground state (8 atoms, 5×5×5 k-mesh, 7×7×7 k-mesh for the density and further k-points of its own for the field's response): 1.8 min on 4 vCPUs (AMD EPYC).", "phono3py and FourPhonon, phonon Boltzmann transport with three-phonon scattering and randomly sampled four-phonon processes, after a fit of force constants to given forces (8 atoms, 1,210 three-phonon q-points): 3.0 min on 16 vCPUs (Intel Xeon).", "Together these used 9.9 vCPU-hours."]}}